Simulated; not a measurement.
{"formula": "CaAg3Al2", "space_group": "Cmmm", "property": "optical response and colour of a metal", "method": {"name": "r²SCAN", "program": "dft", "known_error": "In our tests on 21 metals, its reflectance near 633 nm missed the measured one by 4 percentage points in the median, but by 19 to 28 in copper, TiN and AuAl₂, and in an earlier test by 38 in VN."}, "notes": ["The spectrum is that of independent particles, without local fields or spin–orbit coupling. The free electrons' damping isn't calculated, but taken as 0.1 eV. The transitions between bands are smeared by 0.1 eV, and their lifetimes, which would smooth peaks and dips, are left out.", "A reflectance is a flat surface's at normal incidence, and the colour is that of its mirror reflection in daylight. They and ε are means over polarisations. The film is free-standing and has that mean ε, and the sunlight is AM1.5G. The sphere is far smaller than the wavelength, and a value for a range is a mean over photon energy. The dip is the lowest clear local minimum from 390 to 750 nm, and its place is only rough.", "r²SCAN puts the filled d bands of Ag too high, so any transitions from them begin too low, in a true metal by some tenths of an eV.", "The lowest plasmon is taken as the first energy at which ε₁ rises through zero with an ε₂ under 2, or under 5 if that zero is sharp. The strongest peak of energy loss can lie far higher. Over 8 eV ε₁ often grazes zero, so the plasmon can be many eV wide, and another zero could have counted. Its energy hasn't been tested against measurement."], "caution": "The crystal's structure or ground state is in some doubt; see the notes after the results.", "structure": {"cell": {"a": 5.371, "b": 9.7, "c": 4.498}, "sites": [["Ca", "2a", 0, 0, 0], ["Ag", "2c", 0.5, 0, 0.5], ["Ag", "4i", 0, 0.3192, 0], ["Al", "4f", 0.25, 0.25, 0.5]], "relaxed_in": "r²SCAN", "starting_structure": "a guess, made by putting other elements into another crystal's structure, and relaxing or resizing it with learned potentials"}, "values": {"unscreened_plasma_energy_of_free_electrons_eV": 5.52, "least_unscreened_plasma_energy_over_polarisations_eV": 4.99, "polarisation_of_plasmon_and_onset": "along c", "lowest_plasmon_eV": 10.27, "interband_onset_eV": null, "reflectance_percent": {"450 nm": 49, "550 nm": 55, "633 nm": 59, "650 nm": 59}, "permittivity_at_633_nm": {"ε1": -5.3, "ε2": 11}, "dip_in_reflectance": {"wavelength_nm": 460, "reflectance_percent": 49}, "interband_ε2": {"0.5 eV": 63, "0.75 eV": 50, "1 eV": 36, "1.25 eV": 22, "1.5 eV": 12, "2 eV": 11, "3 eV": 11, "5 eV": 5.0}, "plasmonic_quality_−ε1/ε2_at_633_nm": 0.48, "colour_CIELAB": {"L*": 79, "a*": 2, "b*": 5, "C*": 6}, "sunlight_absorbed_by_an_opaque_piece_percent": 32, "daylight_through_a_10_nm_film_percent": 36, "width_of_hyperbolic_range_eV": 0.0, "absorption_of_a_small_sphere_in_water_um2_per_um3": {"400 to 700 nm": 23, "700 to 1350 nm": 4.9}, "mean_interband_ε2_from_800_to_2500_nm": 35}, "ground_state": {"method": "r²SCAN", "program": "dft", "energy_above_hull_meV_per_atom": 0, "magnetic_order": "none"}, "notes_on_the_results": {"notes": ["The free electrons' plasma energy is 5.52 eV (5.5 along a, 5.0 along b and 6.0 along c). The plasmon is given for light polarised along c, where the crystal conducts best. That polarisation's ε₁ first rises through zero at 1.87 eV, but with an ε₂ of 11 that is too damped to count as a plasmon. The lowest zero that is sharp, or has little loss, is the plasmon at 10.27 eV.", "For light polarised along c, the ε₂ of the transitions between bands is already over 1 at 0.3 eV, the lowest energy that is looked at, so no onset is given. A clear window, in which it stays under 1 just above the plasmon, is looked for only where the plasmon lies under 5 eV.", "At 633 nm, by axis, ε is −11 + 8.9i along a, −6.0 + 10i along b and 1.2 + 14i along c. Depending on the polarisation, it reflects 72% along a, 58% along b and 47% along c, a contrast of 25 points.", "The absorption of a small sphere of it in water has no strong, clear peak between 0.5 and 5 eV, but rises to 99 μm² per μm³ by 5 eV. The sphere's plasmon needs ε₁ near −3.5 and a small ε₂.", "From 1.88 eV to 2.04 eV, ε₁ is negative for one polarisation and positive for another. But to count as hyperbolic it has to be larger in size than ε₂ in both, and no such range is 0.05 eV wide. Within that stretch it comes nearest at 1.92 eV, where ε is −12 + 9.2i along a, −6.7 + 10i along b and 1.1 + 13i along c.", "The remaining notes are on the crystal's structure and ground state.", "Learned potentials relaxed some other structures of this formula and put them higher, and DFT didn't calculate them, so one may still be lower."]}, "run_times": {"this_property": ["r²SCAN single point with independent-particle optics (6 atoms, 504 k-points, 40 empty bands, k·p interpolation between the k-points): 14 min on 4 vCPUs (AMD EPYC)."]}}